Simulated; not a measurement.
{"series": "Capture at the (+2/+1) level of Si_C in 4H-SiC, alone and with a neighbouring defect", "what_changes": "the neighbour", "about": "These values are gathered from the members' own records, and the series may have further members that aren't given here. A pair of members is compared in the methods that have both. The methods disagree on it if two put it in opposite orders, each by more than any stated margin, and it's otherwise too close to tell if one is within that margin. Signs are counted likewise. A percentage is null where the mean size is within the margin. Agreement between methods doesn't show that they're right.", "quantities": [{"quantity": "the level above the valence band, in eV", "methods_and_checks": ["DFT, in supercells of 120 to 224 sites, with the screened hybrid HSE06, r²SCAN with 1/ε∞ of exact exchange (DD-r²SCAN), the middle-range hybrid HISS and plain r²SCAN. Each has its own band edges and its own curves, along the line between the two charges' minima. A small v is a vacancy. HSE06's levels passed their lab check, missing 55 measured ones, mostly in Si, Ge and GaN, by 0.13 eV on average (10% of the gap), while HISS's and r²SCAN's failed it. HSE06's differences within a host missed by 0.14 eV, nearly their own mean size, its only three in oxides were about 0.4 eV too shallow, and no gate oxide or silicon nitride was checked."], "members": [{"member": "Si_C–v_C", "note": "It lies on the quasi-cubic site of C and the quasi-cubic site of C.", "DD-r²SCAN": 1.31, "HISS": 1.56, "r²SCAN": 0.79}, {"member": "Si_C–N_i", "note": "It lies on the hexagonal site of C. +2 is never the stable charge. Its own record has further notes.", "HSE06": 0.88, "DD-r²SCAN": 1.04, "HISS": 1.06, "r²SCAN": 0.6}, {"member": "O_C–Si_C", "note": "It lies on the hexagonal site of C and the quasi-cubic site of C. +1 is never the stable charge. Its own record has further notes.", "HSE06": 1.74, "DD-r²SCAN": 1.81, "HISS": 2.03, "r²SCAN": 1.32}, {"member": "F_C–Si_C", "note": "It lies on the quasi-cubic site of C and the quasi-cubic site of C. +2 is never the stable charge. Its own record has further notes. It's outside the gap in r²SCAN.", "HSE06": 0.22, "DD-r²SCAN": 0.4, "HISS": 0.5, "r²SCAN": -0.07}, {"member": "Si_C–Si_C", "note": "It lies on the hexagonal site of C and the hexagonal site of C.", "HSE06": 0.73, "DD-r²SCAN": 0.79, "HISS": 0.88, "r²SCAN": 0.36}, {"member": "P_C–Si_C", "note": "It lies on the hexagonal site of C and the quasi-cubic site of C. Its own record has further notes. It's outside the gap in r²SCAN.", "HSE06": 0.08, "HISS": 0.23, "r²SCAN": -0.18}, {"member": "S_C–Si_C", "note": "It lies on the hexagonal site of C and the quasi-cubic site of C. Its own record has further notes.", "HSE06": 2.6, "DD-r²SCAN": 2.7, "HISS": 3.01, "r²SCAN": 2.1}, {"member": "Cl_C–Si_C", "note": "It lies on the hexagonal site of C and the quasi-cubic site of C. Its own record has further notes.", "HSE06": 2.21, "DD-r²SCAN": 2.4, "HISS": 2.63, "r²SCAN": 1.79}, {"member": "Si_C–Ti_Si", "note": "It lies on the quasi-cubic site of C and the quasi-cubic site of Si. +2 is never the stable charge if another defect of the same atoms counts at +3. Its own record has further notes. It's outside the gap in r²SCAN.", "DD-r²SCAN": 0.16, "HISS": 0.23, "r²SCAN": -0.21}]}, {"quantity": "the mean of the two charges' relaxation energies, in eV", "methods_and_checks": ["DFT, in supercells of 120 to 224 sites, with the screened hybrid HSE06, r²SCAN with 1/ε∞ of exact exchange (DD-r²SCAN), the middle-range hybrid HISS and plain r²SCAN. Each has its own band edges and its own curves, along the line between the two charges' minima. A small v is a vacancy. These missed their lab check: 20 in HSE06, mostly in GaN, were too large by 0.17 eV on average (53% of their mean), as an offset and not a factor, though changes within a host were good to 28%."], "members": [{"member": "Si_C–v_C", "note": "It lies on the quasi-cubic site of C and the quasi-cubic site of C.", "HSE06": 0.54, "DD-r²SCAN": 0.54, "HISS": 0.61, "r²SCAN": 0.47}, {"member": "Si_C–N_i", "note": "It lies on the hexagonal site of C. +2 is never the stable charge. Its own record has further notes.", "HSE06": 0.54, "DD-r²SCAN": 0.56, "HISS": 0.64, "r²SCAN": 0.48}, {"member": "O_C–Si_C", "note": "It lies on the hexagonal site of C and the quasi-cubic site of C. +1 is never the stable charge. Its own record has further notes.", "HSE06": 0.54, "DD-r²SCAN": 0.59, "HISS": 0.63, "r²SCAN": 0.52}, {"member": "F_C–Si_C", "note": "It lies on the quasi-cubic site of C and the quasi-cubic site of C. +2 is never the stable charge. Its own record has further notes.", "HSE06": 0.72, "DD-r²SCAN": 0.76, "HISS": 0.89, "r²SCAN": 0.62}, {"member": "Si_C–Si_C", "note": "It lies on the hexagonal site of C and the hexagonal site of C.", "HSE06": 0.48, "DD-r²SCAN": 0.48, "HISS": 0.55}, {"member": "P_C–Si_C", "note": "It lies on the hexagonal site of C and the quasi-cubic site of C. Its own record has further notes. r²SCAN's rests on an extended curve.", "HSE06": 0.35, "DD-r²SCAN": 0.36}, {"member": "S_C–Si_C", "note": "It lies on the hexagonal site of C and the quasi-cubic site of C. Its own record has further notes. HSE06's, DD-r²SCAN's, HISS's and r²SCAN's rest on an extended curve.", "DD-r²SCAN": 0.57, "HISS": 0.64, "r²SCAN": 0.48}, {"member": "Cl_C–Si_C", "note": "It lies on the hexagonal site of C and the quasi-cubic site of C. Its own record has further notes.", "HSE06": 0.35, "DD-r²SCAN": 0.41, "HISS": 0.45, "r²SCAN": 0.31}, {"member": "Si_C–Ti_Si", "note": "It lies on the quasi-cubic site of C and the quasi-cubic site of Si. +2 is never the stable charge if another defect of the same atoms counts at +3. Its own record has further notes.", "HSE06": 0.44, "DD-r²SCAN": 0.44, "HISS": 0.53, "r²SCAN": 0.34}]}, {"quantity": "the classical barrier to capturing an electron, in eV, where the level is in the gap and the curves give one under 2.5", "methods_and_checks": ["DFT, in supercells of 120 to 224 sites, with the screened hybrid HSE06, r²SCAN with 1/ε∞ of exact exchange (DD-r²SCAN), the middle-range hybrid HISS and plain r²SCAN. Each has its own band edges and its own curves, along the line between the two charges' minima. A small v is a vacancy. These missed their lab check: half of 16 in HSE06 were 0.12 to 2.3 eV where the measured activation energy is under 0.09, so a high one doesn't show that the real capture is slow."], "members": [{"member": "Si_C–v_C", "note": "It lies on the quasi-cubic site of C and the quasi-cubic site of C. HSE06's is 1.1 to 1.7, by where the extension begins. r²SCAN's rests on an extended curve."}, {"member": "Si_C–N_i", "note": "It lies on the hexagonal site of C. +2 is never the stable charge. Its own record has further notes. HSE06's, DD-r²SCAN's, HISS's and r²SCAN's rest on an extended curve."}, {"member": "O_C–Si_C", "note": "It lies on the hexagonal site of C and the quasi-cubic site of C. +1 is never the stable charge. Its own record has further notes. HSE06's is not found, as the level stops moving."}, {"member": "F_C–Si_C", "note": "It lies on the quasi-cubic site of C and the quasi-cubic site of C. +2 is never the stable charge. Its own record has further notes. HSE06's is over 2.5."}, {"member": "Si_C–Si_C", "note": "It lies on the hexagonal site of C and the hexagonal site of C. HSE06's is over 2.5."}, {"member": "P_C–Si_C", "note": "It lies on the hexagonal site of C and the quasi-cubic site of C. Its own record has further notes. HSE06's is over 2.5."}, {"member": "S_C–Si_C", "note": "It lies on the hexagonal site of C and the quasi-cubic site of C. Its own record has further notes. HSE06's, HISS's and r²SCAN's rest on an extended curve.", "HSE06": 0.04, "HISS": 0.01, "r²SCAN": 0.01}, {"member": "Cl_C–Si_C", "note": "It lies on the hexagonal site of C and the quasi-cubic site of C. Its own record has further notes. HSE06's is not found, as the level stops moving."}, {"member": "Si_C–Ti_Si", "note": "It lies on the quasi-cubic site of C and the quasi-cubic site of Si. +2 is never the stable charge if another defect of the same atoms counts at +3. Its own record has further notes. HSE06's is over 2.5."}]}, {"quantity": "the classical barrier to capturing a hole, in eV, where the level is in the gap and the curves give one under 2.5", "methods_and_checks": ["DFT, in supercells of 120 to 224 sites, with the screened hybrid HSE06, r²SCAN with 1/ε∞ of exact exchange (DD-r²SCAN), the middle-range hybrid HISS and plain r²SCAN. Each has its own band edges and its own curves, along the line between the two charges' minima. A small v is a vacancy. These missed their lab check: half of 16 in HSE06 were 0.12 to 2.3 eV where the measured activation energy is under 0.09, so a high one doesn't show that the real capture is slow."], "members": [{"member": "Si_C–v_C", "note": "It lies on the quasi-cubic site of C and the quasi-cubic site of C.", "r²SCAN": 0.08}, {"member": "Si_C–N_i", "note": "It lies on the hexagonal site of C. +2 is never the stable charge. Its own record has further notes.", "r²SCAN": 0.02}, {"member": "O_C–Si_C", "note": "It lies on the hexagonal site of C and the quasi-cubic site of C. +1 is never the stable charge. Its own record has further notes."}, {"member": "F_C–Si_C", "note": "It lies on the quasi-cubic site of C and the quasi-cubic site of C. +2 is never the stable charge. Its own record has further notes. HSE06's, DD-r²SCAN's and HISS's rest on an extended curve.", "DD-r²SCAN": 0.07, "HISS": 0.06}, {"member": "Si_C–Si_C", "note": "It lies on the hexagonal site of C and the hexagonal site of C.", "HSE06": 0.05, "DD-r²SCAN": 0.08, "HISS": 0.07, "r²SCAN": 0.0}, {"member": "P_C–Si_C", "note": "It lies on the hexagonal site of C and the quasi-cubic site of C. Its own record has further notes.", "HSE06": 0.05, "DD-r²SCAN": 0.01, "HISS": 0.02}, {"member": "S_C–Si_C", "note": "It lies on the hexagonal site of C and the quasi-cubic site of C. Its own record has further notes."}, {"member": "Cl_C–Si_C", "note": "It lies on the hexagonal site of C and the quasi-cubic site of C. Its own record has further notes. HSE06's, DD-r²SCAN's, HISS's and r²SCAN's rest on an extended curve."}, {"member": "Si_C–Ti_Si", "note": "It lies on the quasi-cubic site of C and the quasi-cubic site of Si. +2 is never the stable charge if another defect of the same atoms counts at +3. Its own record has further notes.", "HSE06": 0.06, "DD-r²SCAN": 0.04, "HISS": 0.04}]}]}